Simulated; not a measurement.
{"formula": "SrAu6Al", "space_group": "P4/mmm", "property": "Mössbauer parameters", "of": {"nucleus": "197Au"}, "method": {"name": "r²SCAN", "program": "dft", "known_error": "Those of linear gold(I) were 11 to 38% too small, and those of square-planar gold(III) up to 1.9 mm/s off, most of all where the measured one is near zero."}, "notes": ["Spin–orbit coupling is left out, which can move the gradients at and beside Au. In our tests it moved some heavy elements' by next to nothing, and Bi's in Bi₂Se₃ by over half.", "The line was fitted to shifts from −1.47 to +2.45 mm/s, so one outside that range may be further off."], "structure": {"cell": {"a": 4.164, "c": 9.652}, "sites": [["Sr", "1a", 0, 0, 0], ["Au", "2h", 0.5, 0.5, 0.1381], ["Au", "4i", 0, 0.5, 0.3402], ["Al", "1b", 0, 0, 0.5]], "relaxed_in": "r²SCAN", "starting_structure": "a calculated one from the Alexandria database"}, "values": {"sites": {"Au1": {"isomer_shift_mm_per_s": null, "quadrupole_splitting_mm_per_s": -3.44, "Vzz_1e21_V_per_m2": -32.4, "asymmetry": 0, "Vzz_axis": "along c (towards a neighbouring Au)"}, "Au2": {"isomer_shift_mm_per_s": null, "quadrupole_splitting_mm_per_s": -0.74, "Vzz_1e21_V_per_m2": -7.0, "asymmetry": 0.08, "Vzz_axis": "at right angles to c"}}}, "ground_state": {"method": "r²SCAN", "program": "dft", "energy_above_hull_meV_per_atom": 57, "magnetic_order": "none"}, "notes_on_the_results": {"notes": ["The parameters are for atoms at rest. Velocities are for the γ ray of 77.3 keV. The splitting has the sign of eQVzz, for the ground level's tabulated quadrupole moment Q of +547 mb (Stone, IAEA, INDC(NDS)-0833, 2021). A site's number counts its element's sites in the structure's order.", "At Au1 the isomer shift comes out as +3.75 mm/s.", "At Au2 the isomer shift comes out as +2.32 mm/s.", "By Löwdin's projections in the DFT code, Au1's d orbitals hold 9.73 electrons, and dxy + dx²−y² − (dxz + dyz)/2 − dz² is +0.03, with z along the axis of Vzz; Au2's d orbitals hold 9.70 electrons, and dxy + dx²−y² − (dxz + dyz)/2 − dz² is −0.06, with z along the axis of Vzz. These counts move charge from anions to cations, so they compare only between sites with like neighbours, and to about 0.03 electron. A positive imbalance makes Vzz more positive, but uneven p orbitals, which aren't counted, often outweigh it.", "The isomer shift is against a source in Pt, from the density at the nucleus by a straight line that is fitted to the measured shifts of 12 sites. It misses those by nearly a fifth of their range, so the shift isn't given as a value."]}, "run_times": {"this_property": ["r²SCAN single point with electric field gradients (8 atoms, 2,352 k-points): 74 s on 4 vCPUs (Intel Xeon).", "r²SCAN single point with electric field gradients on a coarser k-mesh as a check (8 atoms, 1,152 k-points): 47 s on 4 vCPUs (Intel Xeon).", "r²SCAN single point (8 atoms, 576 k-points): 31 s on 4 vCPUs (Intel Xeon).", "Together these used 10 vCPU-minutes."]}}